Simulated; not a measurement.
{"formula": "Pb2ZrTiO6", "space_group": "R3m", "property": "spontaneous polarisation and its reversal", "method": {"name": "r²SCAN, by the Berry phase along a path from a relaxed non-polar structure, at 0 K", "program": "The DFT code, with our own scripts for that structure, the path, the branch and the barrier", "known_error": "In our tests on 22 ferroelectric phases, the polarisation at 0 K was typically 28% from the one measured at finite temperature and usually too high, by half or more in all five with barriers under 5 meV per atom. At worst it was 6.6 times the measured one in SrBi₂Ta₂O₉ and 3.5 times in Sn₂P₂S₆, or 1.9 and 2.3 times other published values, which we took up only after seeing those misses. No measurement tests the barrier or the field."}, "notes": ["The polarisation is the change from the reference, a non-polar structure halfway to the reversed crystal, on the one branch that the Berry phase follows over 6 points of a path from there to the crystal, which are interpolated and not relaxed. It is the charge that this route carries, and one that moves other atoms, or turns whole molecules, can give another size or the opposite sign.", "The reference was relaxed with its symmetry held, and is given with its own axes, origin and order of sites.", "The shifts of the crystal's sites run from the reference to the crystal, and are measured from the mean of the O atoms.", "The reference is the top of the path. Another route could be easier.", "The ideal field comes from the path's steepest slope of the energy against the polarisation, with the whole crystal turning over at once. Real crystals switch at far lower fields, by moving the walls between domains, if they don't break down first.", "Where a cation has a lone pair, as Pb, Bi and Sn can, r²SCAN can greatly overstate the polar distortion, as it did in PbTiO₃ and Sn₂P₂S₆.", "The values leave out spin–orbit coupling.", "The remaining notes are on the crystal's structure and ground state.", "In a wide-gap oxide of Ti, V, Nb, Ta, Mo or W, the gap in r²SCAN is typically 0 to 15% below the measured edge of absorption, by our tests."], "caution": "Some of these results are doubtful; see the notes after them.", "structure": {"cell": {"a": 5.735, "c": 14.245}, "sites": [["Pb", "3a", 0, 0, 0], ["Pb", "3a", 0, 0, 0.4975], ["Zr", "3a", 0, 0, 0.7296], ["Ti", "3a", 0, 0, 0.2297], ["O", "9b", 0.1667, 0.8333, 0.2936], ["O", "9b", 0.1768, 0.8232, 0.7987]], "relaxed_in": "r²SCAN", "starting_structure": "a calculated one from the Materials Project"}, "values": {"spontaneous_polarisation_μC_per_cm2": 75.0, "switching_barrier_upper_bound_meV_per_atom": 24.7, "polar_well_depth_upper_bound_meV_per_atom": 24.7, "ideal_switching_field_upper_bound_MV_per_cm": 6.0, "its_components_along_the_axes_μC_per_cm2": {"c": 75.0}, "quanta_between_branches_μC_per_cm2": {"c": 169}, "shifts_along_the_polarisation_Å": {"Pb1": 0.53, "Pb2": 0.49, "Zr": 0.24, "Ti": 0.24, "O1": 0.0, "O2": 0.0}, "reference_band_gap_eV": 2.75, "reference_energy_above_the_crystal_meV_per_atom": 24.7, "reference_structure": {"space_group": "Fm-3m", "cell": {"a": 8.086}, "sites": [["Pb", "8c", 0.25, 0.25, 0.25], ["Zr", "4a", 0, 0, 0], ["Ti", "4b", 0.5, 0.5, 0.5], ["O", "24e", 0.2577, 0, 0]]}}, "measured": ["Measured on PbZr0.5Ti0.5O3 (alloy): spontaneous polarisation 35.7 μC/cm² (film, on platinum, annealed at 700 C).", "Measured on PbZr0.5Ti0.5O3 (alloy): spontaneous polarisation 35.7 μC/cm² (MOD film on platinum, annealed at 700 C)."], "ground_state": {"method": "r²SCAN", "program": "dft", "energy_above_hull_meV_per_atom": 31, "magnetic_order": "none"}, "notes_on_the_results": {"notes": ["The path has a gap at every point that was calculated.", "The search went on to far references, which take a large shear, or a shift of over 1.2 Å for some atom or 0.56 Å as a root mean square, but any that DFT was given couldn't be relaxed, or changed too far as it relaxed.", "The remaining notes are on the crystal's structure and ground state.", "Another structure of this formula, one from the Materials Project in space group P4mm, lies 10 meV per atom below the crystal."]}, "run_times": {"this_property": ["r²SCAN relaxation (10 atoms, 4×4×4 k-mesh, 6 steps): 9 s on 4 vCPUs (AMD EPYC).", "r²SCAN relaxation, 4 runs (10 atoms): from 5 s (7×7×7 k-mesh, 2 steps) to 14 s (4×4×4 k-mesh, 20 steps) on 16 vCPUs (AMD EPYC), summing to 44 s.", "r²SCAN single point with band energies, 2 runs (10 atoms, 4×4×4 k-mesh): 8 s (bands at 16 k-points) and 9 s (bands at 61 k-points) on 4 vCPUs (AMD EPYC).", "r²SCAN single point with Berry-phase polarisation, 6 runs (10 atoms, 5×5×5 k-mesh): 13 to 17 s each on 4 vCPUs (AMD EPYC), summing to 89 s.", "Together these used 19 vCPU-minutes."]}}